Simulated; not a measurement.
{"formula": "Y3Ni2Si2", "space_group": "Immm", "property": "relaxed structure and formation energy", "method": {"name": "r²SCAN", "program": "dft", "known_error": "On alloys and other crystals with few anions or none in our tests, it missed measured formation enthalpies by 0.05 eV per atom and volumes by 1.5% on average. Its competing phases and elements may have used any of our builds. Put on one zero, their energies agreed within 0.13 meV per atom in nine of ten, but about one magnetic run in fifty ended in another state."}, "notes": ["A learned potential took the relaxation's first steps, and DFT finished it. No distortion of lower symmetry was looked for, except any that an order of spins or orbitals brings, so the crystal may be unstable against one.", "The hull is built from a list of measured and predicted phases of these elements, in the same method. Most of those were relaxed by a learned potential and then loosely by DFT, which in a few left the potential's cell as it was.", "In our tests the cohesive energies of 22 transition metals missed by 0.4 eV per atom on average, and a compound carries its elements' errors in proportion.", "The states at the Fermi level are averaged over about 0.1 eV.", "A label such as Y1 counts that element's sites, in the structure's order.", "The formation energy is relative to hcp Y (ferromagnetic in r²SCAN, unlike the real metal; the moments lower that metal by about 40 meV per Y atom), ferromagnetic fcc Ni and diamond Si.", "Our list of phases has no other structure of this formula, so none was compared.", "The relaxed crystal is itself among the listed phases, one from the Materials Project."], "values": {"formation_energy_eV_per_atom": -0.727, "energy_above_hull_meV_per_atom": 32, "cohesive_energy_eV_per_atom": 5.16, "band_gap_eV": 0.0, "states_at_fermi_level_per_eV_per_atom": 0.59, "unenhanced_sommerfeld_coefficient_mJ_per_K2_per_mol_of_atoms": 1.39, "density_g_per_cm3": 5.19, "volume_Å3_per_atom": 20.12, "magnetic_order": "none", "dimensions_of_bonding": 3, "is_polar": false, "nearest_neighbours_Å": {"Ni–Ni": 2.32, "Ni–Si": 2.32, "Y–Ni": 2.79, "Y–Si": 2.99}, "neighbours": {"Y1": "4 Si at 3.09 Å, 8 Ni at 3.12 Å and 4 Y at 3.64 Å", "Y2": "2 Ni at 2.79 Å, 5 Si (4 at 2.99 and 1 at 3.08 Å) and 6 Y (2 at 3.64 and 4 at 3.73 Å)", "Ni": "1 Ni at 2.32 Å, 2 Si at 2.32 Å and 6 Y (2 at 2.79 and 4 at 3.12 Å)", "Si": "2 Ni at 2.32 Å (122° apart) and 7 Y (4 at 2.99, 1 at 3.08 and 2 at 3.09 Å)"}, "lowest_mixture_of_other_formulas": [{"formula": "Y3NiSi2", "space_group": "Pnma", "share_of_atoms": 0.429, "formation_energy_eV_per_atom": -0.809, "structure_is_by_analogy": true}, {"formula": "YNiSi", "space_group": "I4_1md", "share_of_atoms": 0.429, "formation_energy_eV_per_atom": -0.839, "structure_is_by_analogy": true}, {"formula": "YNi", "space_group": "Pnma", "share_of_atoms": 0.143, "formation_energy_eV_per_atom": -0.374, "structure_is_from": "the Materials Project"}], "energy_above_that_mixture_meV_per_atom": 32}, "structure": {"cell": {"a": 4.054, "b": 4.139, "c": 16.788}, "sites": [["Y", "2a", 0, 0, 0], ["Y", "4j", 0.5, 0, 0.1802], ["Ni", "4i", 0, 0, 0.431], ["Si", "4j", 0.5, 0, 0.3635]], "relaxed_in": "r²SCAN", "before_relaxation": {"source": "a calculated one from the Materials Project", "space_group": "Immm", "cell": {"a": 4.058, "b": 4.119, "c": 16.983}, "sites": [["Y", "2a", 0, 0, 0], ["Y", "4j", 0.5, 0, 0.1807], ["Ni", "4i", 0, 0, 0.4304], ["Si", "4j", 0.5, 0, 0.3623]]}}, "notes_on_the_results": {"notes": ["No lower state came from starting with parallel or opposed spins."]}, "run_times": {"relaxation_and_ground_state": ["The learned potential PET-OMat, first guess at the structure, which DFT may not use (7 atoms): 10 s on 4 vCPUs (Intel Xeon).", "r²SCAN single point, 6 runs: from 6 s (7 atoms, 243 k-points, light settings) to 39 s (7 atoms, 243 k-points, spin-polarised, light settings) on 4 vCPUs, summing to 1.7 min.", "r²SCAN single point, 4 runs (spin-polarised, light settings): from 8 s (7 atoms, 243 k-points) to 12 s (14 atoms, 144 k-points) on 16 vCPUs (AMD EPYC), summing to 42 s.", "r²SCAN single point, 2 runs (7 atoms): 3 s (243 k-points, spin-polarised, light settings) and 3 s (576 k-points) on one H100 GPU.", "r²SCAN relaxation (7 atoms, 320 k-points, 5 steps): 12 s on 4 vCPUs (AMD EPYC 9R45).", "r²SCAN single point with band energies (7 atoms, 320 k-points, bands at 282 k-points): 38 s on 16 vCPUs (Intel Xeon).", "Together these used 30 vCPU-minutes and 6 s of an H100."]}}